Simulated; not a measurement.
{"formula": "Ba3Bi2", "space_group": "P-3m1", "property": "electric field gradients and quadrupole couplings", "method": {"name": "r²SCAN+rVV10", "program": "dft", "known_error": "In our tests on 74 crystals, 83 quadrupole couplings of various elements lay typically 10% from the measured ones, and within 25% four times in five, though small ones can be far off."}, "notes": ["The gradients are for atoms at rest. Vzz is the tensor's principal value of largest size. A coupling is the size of eQVzz/h, for the isotope's tabulated quadrupole moment Q (Stone, IAEA, INDC(NDS)-0833, 2021, and for Bi arXiv:2503.19488). A site's number counts its element's sites in the structure's order. The gradients are calculated with harder PAW data than usual, which can change the gradients at elements other than Bi by about a tenth.", "Spin–orbit coupling is left out, which can move the gradients at and beside Bi. In our tests it moved some heavy elements' by next to nothing, and Bi's in Bi₂Se₃ by over half.", "The remaining notes are on the crystal's structure and ground state.", "The ground state's two gaps alone don't show whether spin–orbit coupling has inverted the bands.", "Without spin–orbit coupling, the gap in r²SCAN+rVV10 of a compound of Pb, Bi or Po can be far wider than the real one, as it is in PbTe and Bi₂Te₃.", "With spin–orbit coupling a gap in r²SCAN+rVV10 is usually too narrow, unless the bands are inverted, so it needn't be nearer the real one than the gap without."], "structure": {"cell": {"a": 5.972, "c": 7.439}, "sites": [["Ba", "1a", 0, 0, 0], ["Ba", "2d", "1/3", "2/3", 0.304], ["Bi", "2d", "1/3", "2/3", 0.7882]], "relaxed_in": "r²SCAN+rVV10", "starting_structure": "a calculated one from the Open Quantum Materials Database"}, "values": {"sites": {"Ba1": {"Vzz_1e21_V_per_m2": 6.55, "asymmetry": 0.0, "isotope": "137Ba", "quadrupole_coupling_size_MHz": 37.4, "highest_NQR_line_MHz": 18.7}, "Ba2": {"Vzz_1e21_V_per_m2": -2.54, "asymmetry": 0.0, "isotope": "137Ba", "quadrupole_coupling_size_MHz": 14.5, "highest_NQR_line_MHz": 7.24}, "Bi": {"Vzz_1e21_V_per_m2": -0.44, "asymmetry": 0.0, "Vzz_axis": "along c (towards a neighbouring Ba)", "isotope": "209Bi", "quadrupole_coupling_size_MHz": 4.48, "highest_NQR_line_MHz": 0.747}}}, "ground_state": {"method": "r²SCAN+rVV10", "program": "dft", "energy_above_hull_meV_per_atom": 21, "magnetic_order": "none"}, "notes_on_the_results": {"notes": ["By Löwdin's projections, Bi's p orbital along the axis of Vzz holds 1.33 electrons, and the two across it 1.32 each on average. These counts move charge from anions to cations, so they compare only between sites with like neighbours, and to about 0.03 electron. In our tests an imbalance of under 0.2 electron followed the gradient poorly.", "The remaining notes are on the crystal's structure and ground state.", "The crystal lies 21 meV per atom above another structure of this formula, one built by analogy with a form of Ba₃P₂, in space group I-42d."]}, "run_times": {"this_property": ["r²SCAN+rVV10 single point with electric field gradients (5 atoms, 240 k-points, 800 eV cutoff): 29 s on 4 vCPUs (AMD EPYC).", "r²SCAN+rVV10 single point (5 atoms, 240 k-points): 13 s on 4 vCPUs (AMD EPYC).", "Together these used 2.8 vCPU-minutes."]}}